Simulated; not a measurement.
{"formula": "Na3Er2BiTe6", "space_group": "C2/m", "property": "refractive index and optical absorption", "method": {"name": "r²SCAN+rVV10 by independent particles, moved to HSE06's gap, without excitons, local fields, phonons or spin–orbit coupling", "program": "Our DFT code (and our DFT code for the ground state's spin–orbit coupling)", "known_error": "We have no test with 4f electrons held in the core, and in our tests on 54 other crystals with direct gaps over 1.2 eV, it missed the refractive index measured below the gap by 3% on average."}, "notes": ["If p, d or f levels of Bi and Te form a band edge, spin–orbit coupling mixes them, which can brighten a weak or forbidden transition, though not one that parity forbids, and can shrink the spread between polarisations. The 4f electrons of Er are held in the core, so every transition from or to them is missing, and the real crystal can absorb light below these onsets.", "The onsets share the error of HSE06's gap. In our tests on 56 compounds of Tl, Pb or Bi, HSE06 without spin–orbit coupling missed the measured gap by 0.5 eV on average, and was usually too wide.", "Coordinates of k are in the reciprocal axes of the conventional cell.", "The remaining notes are on the crystal's structure and ground state.", "Er is calculated as trivalent, with its 4f electrons held in the core, so their moment and levels are left out. Its PAW file is pslibrary's, regenerated with an added f projector that was set by agreement with VASP.", "Without spin–orbit coupling, the gap in r²SCAN+rVV10 of a compound of Pb, Bi or Po can be far wider than the real one, as it is in PbTe and Bi₂Te₃.", "With spin–orbit coupling a gap in r²SCAN+rVV10 is usually too narrow, so it needn't be nearer the real one than the gap without."], "values": {"refractive_index_at_long_wavelengths": 2.85, "electronic_permittivity": 8.13, "refractive_index_at_589_nm": 3.26, "refractive_index_at_589_nm_by_polarisation": {"perpendicular to the ab plane": 3.03, "along b": 3.37, "along a": 3.38}, "birefringence_at_long_wavelengths": 0.207, "birefringence_at_589_nm": 0.347, "abbe_number": null, "onset_of_direct_absorption_at_1_per_μm_eV": 2.81, "onset_above_band_gap_eV": 0.24, "onset_of_direct_absorption_at_10_per_μm_eV": 2.92, "direct_absorption_at_589_nm_per_μm": 0, "efficiency_of_an_ideal_solar_cell_0.5_μm_thick_by_direct_absorption_percent": 6.4}, "structure": {"cell": {"a": 7.623, "b": 13.204, "c": 7.85, "beta": 108.88}, "sites": [["Na", "2a", 0, 0, 0], ["Na", "4g", 0, 0.3385, 0], ["Er", "4h", 0, 0.1675, 0.5], ["Bi", "2d", 0, 0.5, 0.5], ["Te", "4i", 0.2379, 0, 0.7334], ["Te", "8j", 0.2484, 0.3303, 0.7355]], "relaxed_in": "r²SCAN+rVV10", "starting_structure": "a calculated one from the Alexandria database"}, "ground_state": {"method": "r²SCAN+rVV10", "program": "Our DFT code, and our DFT code for spin–orbit coupling", "energy_above_hull_meV_per_atom": 5, "magnetic_order_without_4f_moments": "none"}, "notes_on_the_results": {"notes": ["Every transition is moved up by 0.34 eV, which makes the least direct gap 2.74 eV, as in HSE06. The band gap in HSE06 is 2.57 eV, and without phonons nothing is absorbed between the two.", "The transition across r²SCAN+rVV10's least direct gap, at the zone-boundary point k = (0, 1, 0), is forbidden or nearly so: its Kane energy 2|p|²/m is under 0.01 eV. The first transition at that point whose mean Kane energy is 1 eV or more lies 0.48 eV higher.", "Some polarisation reaches 1 per μm at 2.79 eV, and at 2.91 eV all of them do, a spread of 0.12 eV. The first polarisation lies along b and the last at 9° from c, 90° apart.", "Up to 10 eV, the mean ε₂, smoothed by 0.1 eV, has a peak of 22 at 3.7 eV.", "The mean index rises by 0.4635 from 656 to 486 nm, for an Abbe number of 4.9, which doesn't count, since the crystal absorbs at or near those wavelengths.", "The mean indices, the absorption, its onsets and the efficiency are from n and k averaged over the three principal polarisations, whose permittivities are the eigenvalues of the complex tensor. The electronic permittivity is the mean of those eigenvalues in the static limit, and so needn't be the mean index squared.", "Sunlight (AM1.5G) offers 5.4 mA/cm² above the band gap of 2.57 eV, of which a film 500 nm thick on a mirror, with no reflection at its front, absorbs 3.1 by direct transitions. With only the radiative loss of a perfect absorber with that gap, a film's efficiency would be 6.4%.", "Spin–orbit coupling, which is left out, narrows the least direct gap by an estimated 0.90 eV, and may move the onsets by as much. The absorption at 589 nm could then be much stronger. A solar cell's efficiency could be far from this one. That estimate is from r²SCAN's gaps with and without the coupling, in our DFT code.", "The remaining notes are on the crystal's structure and ground state.", "The earlier builds can't add it with PAW files that hold 4f electrons in the core. The two runs' gaps are 1.46 eV with the coupling and 2.21 eV without it, and the gap that is given adds that change to the ground state's own."]}, "run_times": {"this_property": ["Our DFT code, HSE06 single point with band energies (12 atoms, 3×3×3 k-mesh, bands at 8 k-points): 3.4 min on 16 vCPUs (Intel Xeon).", "Our DFT code, r²SCAN+rVV10 single point with independent-particle optics (12 atoms, 45 k-points, 156 bands, k·p interpolation between the k-points): 2.8 min on 4 vCPUs (Intel Xeon).", "Our DFT code, r²SCAN+rVV10 single point with independent-particle optics (12 atoms, 45 k-points, 1 k-point for the optics, 34 empty bands): 71 s on 4 vCPUs (Intel Xeon).", "Together these used 71 vCPU-minutes."]}}